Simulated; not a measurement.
{"formula": "KGaGeS4", "space_group": "P2_1", "property": "relaxed structure and formation energy", "method": {"name": "r²SCAN+rVV10", "program": "dft"}, "notes": ["A learned potential took the relaxation's first steps, and DFT finished it. No distortion of lower symmetry was looked for, except any that an order of spins or orbitals brings, so the crystal may be unstable against one.", "The hull is built from a list of measured and predicted phases of these elements, in the same method. Most of those were relaxed by a learned potential and then loosely by DFT, which in a few left the potential's cell as it was.", "A label such as K1 counts that element's sites, in the structure's order.", "Our list of phases has no other structure of this formula, so none was compared.", "The gap in r²SCAN+rVV10 is typically 20 to 30% too narrow, by our tests."], "structure": {"cell": {"a": 6.853, "b": 15.966, "c": 7.116, "beta": 111.89}, "sites": [["K", "2a", 0.0076, 0, 0.1745], ["K", "2a", 0.4709, 0.7909, 0.8149], ["Ga", "2a", 0.0993, 0.6713, 0.2852], ["Ga", "2a", 0.3463, 0.4813, 0.4809], ["Ge", "2a", 0.168, 0.3173, 0.5336], ["Ge", "2a", 0.4051, 0.12, 0.734], ["S", "2a", 0.0989, 0.3935, 0.2552], ["S", "2a", 0.1039, 0.8095, 0.3717], ["S", "2a", 0.2351, 0.5992, 0.573], ["S", "2a", 0.2291, 0.1344, 0.9355], ["S", "2a", 0.2709, 0.1954, 0.4476], ["S", "2a", 0.2748, 0.6602, 0.0705], ["S", "2a", 0.378, 0.9896, 0.6233], ["S", "2a", 0.4226, 0.392, 0.7569]], "relaxed_in": "r²SCAN+rVV10", "before_relaxation": {"source": "a calculated one from the Materials Project", "space_group": "P2_1", "cell": {"a": 6.999, "b": 16.276, "c": 7.274, "beta": 111.47}, "sites": [["K", "2a", 0.0208, 0, 0.1806], ["K", "2a", 0.4759, 0.7922, 0.8209], ["Ga", "2a", 0.0947, 0.6702, 0.2817], ["Ga", "2a", 0.3348, 0.4808, 0.4747], ["Ge", "2a", 0.1634, 0.3161, 0.5279], ["Ge", "2a", 0.4087, 0.1202, 0.7292], ["S", "2a", 0.0906, 0.3931, 0.2555], ["S", "2a", 0.1053, 0.8063, 0.3783], ["S", "2a", 0.2278, 0.5982, 0.5648], ["S", "2a", 0.2338, 0.1348, 0.9293], ["S", "2a", 0.2742, 0.1956, 0.447], ["S", "2a", 0.275, 0.6586, 0.0732], ["S", "2a", 0.388, 0.9903, 0.6239], ["S", "2a", 0.4089, 0.392, 0.7461]]}}, "values": {"formation_energy_eV_per_atom": -0.911, "energy_above_hull_meV_per_atom": 0, "cohesive_energy_eV_per_atom": 3.81, "band_gap_eV": 2.92, "gap_is_direct": true, "least_direct_gap_eV": 2.92, "density_g_per_cm3": 2.85, "volume_Å3_per_atom": 25.81, "magnetic_order": "none", "dimensions_of_bonding": 3, "is_polar": true, "nearest_neighbours_Å": {"Ge–S": 2.2, "Ga–S": 2.22, "K–S": 3.23}, "neighbours": {"K1 and K2": "8 S at 3.23 to 3.76 Å [1 more S at 4.09 to 4.13 Å]", "Ga1 and Ga2": "4 S at 2.22 to 2.32 Å [GaS₄ tetrahedron, angles 95 to 118°]", "Ge1 and Ge2": "4 S at 2.20 to 2.25 Å [GeS₄ tetrahedron, angles 101 to 115°]", "S1, S2, S4, S6, S7 and S8": "1 Ge at 2.20 to 2.22 Å, 1 Ga at 2.28 to 2.32 Å (Ge–S–Ga 82 to 104°) and 2 K at 3.23 to 3.60 Å", "S3": "2 Ga at 2.22 and 2.23 Å (104° apart) and 2 K at 3.28 and 3.59 Å", "S5": "2 Ge at 2.23 and 2.25 Å (106° apart) and 2 K at 3.38 and 3.76 Å"}, "shortest_distances_of_other_pairs_Å": {"Ga–Ge": 2.97, "Ga–Ga": 3.5, "Ge–Ge": 3.59}, "lowest_mixture_of_other_formulas": [{"formula": "KGaGe2S6", "space_group": "P1", "share_of_atoms": 0.714, "formation_energy_eV_per_atom": -0.775, "structure_is_from": "our own calculations"}, {"formula": "KGaS2", "space_group": "C2/c", "share_of_atoms": 0.286, "formation_energy_eV_per_atom": -1.251, "structure_is_from": "the Materials Project"}], "energy_above_that_mixture_meV_per_atom": 0}, "notes_on_the_results": {"notes": ["Through its 4 S, Ga1 shares corners with 1 Ga (Ga–S–Ga 104°) and 3 Ge. Through its 4 S, Ga2 shares an edge with 1 Ge, and corners with 1 Ga (Ga–S–Ga 104°) and 1 Ge. Through its 4 S, Ge1 shares an edge with 1 Ga, and corners with 1 Ga and 1 Ge (Ge–S–Ge 106°). Through its 4 S, Ge2 shares corners with 3 Ga and 1 Ge (Ge–S–Ge 106°). That count leaves out K.", "The formation energy is relative to bcc K, α-Ga, diamond Ge and orthorhombic S₈.", "No moments survive from a start with parallel spins.", "The band gap is direct, at Γ."], "on_the_method": {"known_error": "On compounds with a large volume per atom in our tests, it missed measured formation enthalpies by 0.06 eV per atom and volumes by 1.7% on average. Its competing phases and elements may have used any of our builds. Put on one zero, their energies agreed within 0.13 meV per atom in nine of ten, but about one magnetic run in fifty ended in another state."}}, "run_times": {"relaxation_and_ground_state": ["The learned potential PET-MAD, first guess at the structure, which DFT may not use (28 atoms): 15 s on 4 vCPUs (AMD EPYC).", "r²SCAN+rVV10 single point, 2 runs (28 atoms): 35 s (60 k-points) and 38 s (16 k-points, spin-polarised) on 16 vCPUs (Intel Xeon).", "r²SCAN+rVV10 relaxation (28 atoms, 16 k-points, 6 steps): 34 s on 16 vCPUs (Intel Xeon).", "r²SCAN+rVV10 single point with band energies, 2 runs (28 atoms, 16 k-points): 15 s (bands at 47 k-points) and 16 s (bands at 5 k-points) on 16 vCPUs.", "Together these used 38 vCPU-minutes."]}}